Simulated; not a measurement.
{"formula": "NaSbSeS", "space_group": "R3m", "property": "refractive index and optical absorption", "method": {"name": "r²SCAN by independent particles, moved to HSE06's gap, without excitons, local fields, phonons or spin–orbit coupling", "program": "dft", "known_error": "In our tests on 54 crystals with direct gaps over 1.2 eV, it missed the refractive index measured below the gap by 3% on average, while Abbe numbers were about a quarter too high, and absorption near the edge was often only half the measured."}, "notes": ["If p, d or f levels of Sb form a band edge, spin–orbit coupling mixes them, which can brighten a weak or forbidden transition, though not one that parity forbids, and can shrink the spread between polarisations.", "The onsets share the error of HSE06's gap. In our tests on 150 semiconductors to which it gave 1 to 4 eV, HSE06 missed the measured gap by 0.3 eV on average, and was up to about 1 eV too narrow in ionic ones.", "Coordinates of k are in the reciprocal axes of the conventional cell.", "The remaining notes are on the crystal's structure and ground state.", "With spin–orbit coupling a gap in r²SCAN is usually too narrow, so it needn't be nearer the real one than the gap without."], "caution": "Some of these results are doubtful; see the notes after them.", "structure": {"cell": {"a": 4.042, "c": 20.616}, "sites": [["Na", "3a", 0, 0, 0], ["Sb", "3a", 0, 0, 0.4914], ["Se", "3a", 0, 0, 0.2391], ["S", "3a", 0, 0, 0.7499]], "relaxed_in": "r²SCAN", "starting_structure": "a calculated one from the Alexandria database"}, "values": {"refractive_index_at_long_wavelengths": 3.23, "electronic_permittivity": 10.4, "refractive_index_at_589_nm": 4.06, "refractive_index_at_589_nm_by_polarisation": {"across c": 4.36, "along c": 3.38}, "birefringence_at_long_wavelengths": 0.361, "birefringence_at_589_nm": 0.979, "abbe_number": null, "onset_of_direct_absorption_at_1_per_μm_eV": 1.87, "onset_above_band_gap_eV": 0.49, "onset_of_direct_absorption_at_10_per_μm_eV": 2.14, "direct_absorption_at_589_nm_per_μm": 9.5, "efficiency_of_an_ideal_solar_cell_0.5_μm_thick_by_direct_absorption_percent": 19.4}, "ground_state": {"method": "r²SCAN", "program": "dft", "energy_above_hull_meV_per_atom": 52, "magnetic_order": "none"}, "notes_on_the_results": {"notes": ["Every transition is moved up by 0.28 eV, which makes the least direct gap 1.63 eV, as in HSE06. The band gap in HSE06 is 1.38 eV, and without phonons nothing is absorbed between the two.", "The transition across r²SCAN's least direct gap, at the zone-boundary point k = (0, 0, 1.5), is weak: its Kane energy 2|p|²/m is 0.56 eV, as a mean over polarisations (0.00 across c and 1.7 along c). The first transition at that point whose mean Kane energy is 1 eV or more lies 0.96 eV higher.", "Some polarisation reaches 1 per μm at 1.67 eV, and at 1.98 eV all of them do, a spread of 0.31 eV. By axis, it is first reached at 1.98 eV across c and 1.67 eV along c.", "Up to 9 eV, the mean ε₂, smoothed by 0.1 eV, has a peak of 20 at 4.0 eV.", "Light of 589 nm lies above the direct gap, so the index there is the real part of a complex one, which we haven't tested and which can change fast with the wavelength. The mean index rises by 0.3046 from 656 to 486 nm, for an Abbe number of 10.0, which doesn't count, since the crystal absorbs at or near those wavelengths.", "Sunlight (AM1.5G) offers 33.8 mA/cm² above the band gap of 1.38 eV, of which a film 500 nm thick on a mirror, with no reflection at its front, absorbs 19.8 by direct transitions. With only the radiative loss of a perfect absorber with that gap, a film's efficiency would be 19.4%.", "Spin–orbit coupling, which is left out, narrows the least direct gap by 0.09 eV, and may move the onsets by as much.", "The remaining notes are on the crystal's structure and ground state.", "Without spin–orbit coupling, a narrow gap in r²SCAN of a compound of Sb, Te, Hg or Tl can be too wide as well as too narrow."]}, "run_times": {"this_property": ["HSE06 single point with band energies (4 atoms, 196 k-points, bands at 3 k-points): 31 s on 16 vCPUs (Intel Xeon).", "r²SCAN single point with independent-particle optics (4 atoms, 196 k-points, 42 bands, k·p interpolation between the k-points): 17 s on 4 vCPUs (Intel Xeon).", "r²SCAN single point with independent-particle optics (4 atoms, 196 k-points, 1 k-point for the optics, 7 empty bands): 8 s on 4 vCPUs (Intel Xeon).", "Together these used 9.9 vCPU-minutes."]}}